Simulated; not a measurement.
{"property": "hyperfine couplings of a paramagnetic defect, as ESR and ENDOR would see them", "host": "bixbyite In₂O₃", "formula": "In2O3", "defect": "Mo on a site of In next to an interstitial F", "symbol": "Mo_In–F_i", "charge": 0, "spin_S": "1", "lies_on": "site 2 of In's 2 kinds (6 O at a mean 2.19 Å in the crystal)", "method": "Every coupling is calculated by DFT, and not measured, in the plane-wave PAW program VASP 6.6.1 (a patched build), with the tensors as in Szász, Hornos, Marsman and Gali (Phys. Rev. B 88, 075202). Each is under its method's name: the screened hybrid HSE06; DD-PBE0, an unscreened hybrid with a share of 1/ε∞ = 0.232 of exact exchange (with ε∞ from r²SCAN in our DFT code); the meta-GGA r²SCAN; or the GGA PBEsol. With less exact exchange a trapped carrier tends to spread further. The cell has 160 sites, on r²SCAN's lattice from our DFT code, with one mean-value k-point, a cutoff of 400 eV and the PAW files F, In_d, Mo_sv_GW and O. The starting structure and the spin came from an earlier search over sites, shapes and spins, in r²SCAN and HSE06 in our DFT code. HSE06 relaxed it at that spin, aiming at forces under 0.05 eV/Å. Each method was then made self-consistent at that one structure and spin, from HSE06's orbitals. To show the one k-point's error, which is probably smaller in the hybrids, PBEsol was also run on a 2×2×2 Monkhorst–Pack mesh. The contact term includes VASP's perturbative term for the core's polarisation at F, Mo and O, which VASP finds with a GGA's potential in every method. It leaves out the frozen core's polarisation at In. No zero-field splitting is given, since this method can't give one for spins on heavier atoms or on separate anions. The calculation is scalar-relativistic, with no spin–orbit coupling, and so has no g shift and no orbital term. It has no vibrations either. Nuclear spins, moments and abundances are from EasySpin's table, after Stone (IAEA INDC(NDS)-0658 and 0650).", "lab_check": "For transition-metal guests' own nuclei, the method missed its check against 28 measured couplings: HSE06's median error in a coupling's size was 39%, with 8 within 30%. DD-PBE0's was 39%, r²SCAN's 51% and PBEsol's 48%. Even the 16 d³ and d⁵ ions of V to Fe, which have little orbital moment, were all too small in size in HSE06, by 30 to 57%. The 5 d⁷ and d⁸ ions of Co, Ni and Cu, whose orbital term is left out, were all too large, by 15 to 216%. For nuclei other than transition-metal guests' own, the method passed its check against 73 measured couplings of 45 centres: HSE06's median error in a coupling's size was 7%, with 65 within 30%. DD-PBE0's was 7%, r²SCAN's 10% and PBEsol's 19%. HSE06's median error in 16 measured quadrupole couplings' sizes was 8%, and 58 of 71 centres had the point group of their source's model. Signs weren't checked, and many of the measured values were read from abstracts or from others' tables. Another 8 measured centres have no finished calculation.", "known_error": "In tests in HSE06 on a few centres, the largest coupling of the atom with the most spin changed by up to 7% in a cell twice as large (5 centres, in SiC, AlN, Si₃N₄ and HfO₂), by up to 3% with a higher cutoff and finer grids (9 centres), and by under 1% when relaxed further (10). In the first two of those tests, weaker couplings changed by up to 11% and 6%. All of those were at the Γ point. For five more centres in smaller cells of InGaZnO₄, In₂O₃ and ZnO, three of them at a mean-value point, the higher cutoff and finer grids changed none by over 4%. In narrower gaps the spin reaches further, and the errors are larger: for Se⁺ in Si, in PBEsol, 512 sites on a mesh changed the nearest Si's coupling by about 20%, and a weaker one by over a factor of two. Each PAW file was tested on a few small radicals or free ions, against all-electron X2C in PySCF in the same functional, with the coupling's operator by our own code. Each isotope below has VASP's error in a for the worst test with s-like spin, and for the worst with pure p or d spin, whose a comes from polarisation alone, where there was such a test. Those errors are percentages of the all-electron HSE06 value, and a positive one lies on the side away from zero. With p or d spin, much of r²SCAN's and PBEsol's difference from HSE06 in a is this error in the core's treatment, so b and the atoms' spins compare the functionals more fairly. The field gradients weren't tested in that way. Quadrupole couplings of B, Zn, Ga, Ge and In may be somewhat off. Searching 61 defects again, with three times the random moves, found a lower state at 7 of their 183 stable charges (4%).", "definitions": "Couplings are for H = S·A·I, with the state's whole spin S, and include the sign of the isotope's magnetic moment. The isotropic part a is the contact term. The axial part b is half of the dipolar principal value of largest size, so an axial tensor has a + 2b along its axis and a − b across it. At g = 2, 28.0 MHz splits a line by 1 mT. Vzz is the electric field gradient's principal value of largest size, and η is |Vxx − Vyy|/|Vzz|. In the methods other than HSE06, b and Vzz are from the principal values whose axes lie nearest to HSE06's. An atom's spin is the net spin, in electrons, of all the space that is nearer to it than to any other atom, so a vacancy's is shared among its neighbours. The parts by angular momentum are those within its PAW sphere, which misses much of a diffuse orbital and can take in some of a neighbour's. Places are in Å from the defect's middle. They and the axes are in the Cartesian frame of the primitive cell below. A small v is a vacancy.", "notes": ["In PBEsol on the mesh a level is partly filled, or a filled one lies above an empty one, so there the state isn't a gapped ground state at this spin.", "Spin lies in the d shell of Mo. Except in high-spin d⁵ and octahedral d³, the missing orbital term can change its couplings by up to a factor of three, or even their sign."], "structure_in_HSE06": {"in_words": "One Mo lies on a 6-fold site of In, with 6 O at 1.96 to 2.17 Å and 1 F at 2.07 Å. One F lies between the sites, with 1 Mo at 2.07 Å, 3 In at 2.23 to 2.69 Å and 6 O at 2.33 to 2.71 Å. Those two atoms are 2.07 Å apart.", "atoms_as_element_x_y_z_spin": ["Mo 0.64 -0.71 -0.40 1.65", "F -0.64 0.71 0.40 0.03", "O -0.63 -0.17 -1.80 0.04", "O -0.81 -1.81 0.62 0.06", "O 1.57 0.44 1.11 0.03", "O 1.87 0.59 -1.56 0.04", "O 1.39 -2.07 -1.87 0.03", "O 1.84 -2.13 0.71 0.03", "In -2.24 1.79 -0.71 0.00", "In 0.29 2.05 2.04 0.00", "O -1.33 3.04 0.77 0.00", "O -3.25 0.65 0.77 0.00", "In -2.17 -0.76 2.06 0.00", "O -0.76 0.54 3.11 0.00"]}, "spin_on_all_atoms_by_element": {"HSE06": {"F": 0.03, "In": 0.06, "Mo": 1.65, "O": 0.26}, "DD-PBE0": {"F": 0.03, "In": 0.06, "Mo": 1.65, "O": 0.27}, "r²SCAN": {"F": 0.03, "In": 0.07, "Mo": 1.61, "O": 0.29}, "PBEsol": {"F": 0.03, "In": 0.18, "Mo": 1.35, "O": 0.44}, "PBEsol on the mesh": {"F": 0.03, "In": 0.19, "Mo": 1.33, "O": 0.44}}, "isotopes": {"⁹⁵Mo": {"I": "5/2", "γ/2π_MHz/T": -2.788, "Q_barn": -0.022, "natural_abundance_percent": 15.92, "tests_on_radicals": {"with pure d spin": {"all_electron_a_in_HSE06_MHz": 182, "VASP's_error_percent": {"HSE06": -7, "r²SCAN": -14, "PBEsol": -7}}}}, "¹⁹F": {"I": "1/2", "γ/2π_MHz/T": 40.078, "natural_abundance_percent": 100.0, "tests_on_radicals": {"with s-like spin": {"all_electron_a_in_HSE06_MHz": 999, "VASP's_error_percent": {"HSE06": -1, "r²SCAN": 7, "PBEsol": 0}}, "with pure p spin": {"all_electron_a_in_HSE06_MHz": 153, "VASP's_error_percent": {"HSE06": 32, "r²SCAN": 205, "PBEsol": 59}}, "VASP's_error_in_b_in_HSE06_percent": 1}}, "¹¹⁵In": {"I": "9/2", "γ/2π_MHz/T": 9.386, "Q_barn": 0.77, "natural_abundance_percent": 95.71, "tests_on_radicals": {"with s-like spin": {"all_electron_a_in_HSE06_MHz": 3007, "VASP's_error_percent": {"HSE06": -3, "r²SCAN": 0, "PBEsol": 1}}, "with pure p spin": {"all_electron_a_in_HSE06_MHz": -489, "VASP's_error_percent": {"HSE06": -3, "r²SCAN": 2, "PBEsol": -2}}, "VASP's_error_in_b_in_HSE06_percent": 0}}, "¹⁷O": {"I": "5/2", "γ/2π_MHz/T": -5.774, "Q_barn": -0.0256, "natural_abundance_percent": 0.038, "tests_on_radicals": {"with s-like spin": {"all_electron_a_in_HSE06_MHz": -275, "VASP's_error_percent": {"HSE06": 3, "r²SCAN": 15, "PBEsol": 6}}, "with pure p spin": {"all_electron_a_in_HSE06_MHz": -58.8, "VASP's_error_percent": {"HSE06": 5, "r²SCAN": 69, "PBEsol": 19}}, "VASP's_error_in_b_in_HSE06_percent": 2}}}, "about_the_shells": "No symmetry was imposed on the runs. The approximate point group has those of the crystal's operations that keep the nearby atoms within 0.07 Å (0.2 Å in a flexible network, if its bonds match), and the main spins and their couplings within 15%, in HSE06 or on a mesh if one was run. Spins and tensors are averaged over it, since the supercell and its k-point often have less symmetry than the defect. Where they split like nuclei by more than that, the group found is too low. A shell is the nuclei of one element that lie about as far from the defect's middle and whose principal values match within about 5% of the largest, by symmetry or by chance. Its values are their mean, and its place, neighbours and axis are those of one of them. Only the defect's own atoms, those with the most spin and the most strongly coupled are given, and none that lies nearly as close to the defect's image in the next cell. The values are for one frozen structure, whose spin can be gathered on fewer atoms than ESR finds. A real centre that hops or tunnels between like distortions shows their average, and one on another of the host's sites may differ.", "approximate_point_group": "C1", "shells": [{"nucleus": "⁹⁵Mo", "count": 1, "role": "the defect's own and the one with the most spin in HSE06", "place_Å": "0.64 -0.71 -0.40", "neighbours": "6 O at 1.96 to 2.17 Å and 1 F at 2.07 Å", "spin_on_each_atom": {"HSE06": 1.653, "DD-PBE0": 1.647, "r²SCAN": 1.612, "PBEsol": 1.351, "PBEsol on the mesh": 1.332}, "spin_in_its_sphere_in_HSE06": {"s": 0.007, "p": 0.001, "d": 1.502, "f": 0.002}, "isotropic_a_MHz": {"HSE06": 89.9, "DD-PBE0": 91.7, "r²SCAN": 81.3, "PBEsol": 54.5, "PBEsol on the mesh": 51.0}, "core's_part_of_a_in_HSE06_MHz": 18.3, "axial_b_MHz": {"HSE06": -11.2, "DD-PBE0": -11.2, "r²SCAN": -10.2, "PBEsol": -9.14, "PBEsol on the mesh": -9.31}, "principal_values_in_HSE06_MHz": [101, 101, 67.5], "axis_of_b_in_HSE06": "0.69 0.43 -0.58", "quadrupole_coupling_eQVzz/h_MHz": {"HSE06": -5.8, "DD-PBE0": -5.78, "r²SCAN": -5.49, "PBEsol": -3.95, "PBEsol on the mesh": -4.03}, "η_in_HSE06": 0.76}, {"nucleus": "¹⁹F", "count": 1, "role": "the defect's own", "place_Å": "-0.64 0.71 0.40", "from_the_nearest_atom_with_the_most_spin_Å": 2.07, "neighbours": "1 Mo at 2.07 Å, 2 In at 2.23 to 2.31 Å and 2 O at 2.33 to 2.37 Å", "spin_on_each_atom": {"HSE06": 0.028, "DD-PBE0": 0.028, "r²SCAN": 0.029, "PBEsol": 0.03, "PBEsol on the mesh": 0.03}, "spin_in_its_sphere_in_HSE06": {"p": 0.001}, "isotropic_a_MHz": {"HSE06": 4.79, "DD-PBE0": 5.2, "r²SCAN": 14.5, "PBEsol": 7.01, "PBEsol on the mesh": 13.2}, "core's_part_of_a_in_HSE06_MHz": -1.27, "axial_b_MHz": {"HSE06": 12.7, "DD-PBE0": 12.6, "r²SCAN": 12.1, "PBEsol": 13.4, "PBEsol on the mesh": 14.3}, "principal_values_in_HSE06_MHz": [30.1, -14.7, -1.06], "axis_of_b_in_HSE06": "0.51 0.75 -0.43"}, {"nucleus": "¹¹⁵In", "count": 1, "caution": "Some of these results are doubtful; see the notes after them.", "place_Å": "0.33 1.36 -3.01", "from_the_nearest_atom_with_the_most_spin_Å": 3.34, "neighbours": "6 O at 2.13 to 2.25 Å", "spin_on_each_atom": {"HSE06": 0.011, "DD-PBE0": 0.011, "r²SCAN": 0.012, "PBEsol": 0.008, "PBEsol on the mesh": 0.014}, "spin_in_its_sphere_in_HSE06": {"s": 0.009, "p": 0.004}, "isotropic_a_MHz": {"HSE06": 127, "DD-PBE0": 129, "r²SCAN": 153, "PBEsol": 90.2, "PBEsol on the mesh": 183}, "axial_b_MHz": {"HSE06": 2.46, "DD-PBE0": 2.49, "r²SCAN": 2.39, "PBEsol": 2.39, "PBEsol on the mesh": 2.23}, "principal_values_in_HSE06_MHz": [132, 125, 125], "axis_of_b_in_HSE06": "0.06 -0.69 0.72", "quadrupole_coupling_eQVzz/h_MHz": {"HSE06": 153, "DD-PBE0": 153, "r²SCAN": 147, "PBEsol": 150, "PBEsol on the mesh": 149}, "η_in_HSE06": 0.36, "notes_on_the_results": {"caution": ["Between the one k-point and the mesh, PBEsol differs by over a third in this shell's largest hyperfine coupling, so every method is rough there."]}}, {"nucleus": "¹¹⁵In", "count": 1, "place_Å": "2.86 -0.80 -2.95", "from_the_nearest_atom_with_the_most_spin_Å": 3.39, "neighbours": "6 O at 2.17 to 2.22 Å", "spin_on_each_atom": {"HSE06": 0.008, "DD-PBE0": 0.009, "r²SCAN": 0.01, "PBEsol": 0.013, "PBEsol on the mesh": 0.014}, "spin_in_its_sphere_in_HSE06": {"s": 0.008, "p": 0.002}, "isotropic_a_MHz": {"HSE06": 106, "DD-PBE0": 109, "r²SCAN": 139, "PBEsol": 172, "PBEsol on the mesh": 188}, "axial_b_MHz": {"HSE06": 1.53, "DD-PBE0": 1.55, "r²SCAN": 1.48, "PBEsol": 1.75, "PBEsol on the mesh": 1.67}, "principal_values_in_HSE06_MHz": [109, 105, 105], "axis_of_b_in_HSE06": "-0.69 0.06 0.73", "quadrupole_coupling_eQVzz/h_MHz": {"HSE06": 166, "DD-PBE0": 165, "r²SCAN": 155, "PBEsol": 159, "PBEsol on the mesh": 160}, "η_in_HSE06": 0.11}, {"nucleus": "¹¹⁵In", "count": 1, "place_Å": "0.33 -2.99 2.10", "from_the_nearest_atom_with_the_most_spin_Å": 3.4, "neighbours": "6 O at 2.13 to 2.23 Å", "spin_on_each_atom": {"HSE06": 0.007, "DD-PBE0": 0.007, "r²SCAN": 0.009, "PBEsol": 0.009, "PBEsol on the mesh": 0.011}, "spin_in_its_sphere_in_HSE06": {"s": 0.007, "p": 0.003}, "isotropic_a_MHz": {"HSE06": 92.4, "DD-PBE0": 94.1, "r²SCAN": 114, "PBEsol": 121, "PBEsol on the mesh": 147}, "axial_b_MHz": {"HSE06": 1.74, "DD-PBE0": 1.75, "r²SCAN": 1.68, "PBEsol": 1.47, "PBEsol on the mesh": 1.68}, "principal_values_in_HSE06_MHz": [95.9, 90.7, 90.7], "axis_of_b_in_HSE06": "-0.08 -0.51 0.85", "quadrupole_coupling_eQVzz/h_MHz": {"HSE06": 115, "DD-PBE0": 115, "r²SCAN": 110, "PBEsol": 115, "PBEsol on the mesh": 115}, "η_in_HSE06": 0.87}, {"nucleus": "¹¹⁵In", "count": 1, "caution": "Some of these results are doubtful; see the notes after them.", "place_Å": "2.91 1.72 -0.08", "from_the_nearest_atom_with_the_most_spin_Å": 3.35, "neighbours": "6 O at 2.13 to 2.22 Å", "spin_on_each_atom": {"HSE06": 0.006, "DD-PBE0": 0.006, "r²SCAN": 0.007, "PBEsol": 0.012, "PBEsol on the mesh": 0.007}, "spin_in_its_sphere_in_HSE06": {"s": 0.006, "p": 0.002}, "isotropic_a_MHz": {"HSE06": 81.1, "DD-PBE0": 82.4, "r²SCAN": 104, "PBEsol": 175, "PBEsol on the mesh": 96.9}, "axial_b_MHz": {"HSE06": 1.18, "DD-PBE0": 1.18, "r²SCAN": 1.1, "PBEsol": 0.94, "PBEsol on the mesh": 0.95}, "principal_values_in_HSE06_MHz": [83.5, 80.0, 79.9], "axis_of_b_in_HSE06": "0.74 0.67 0.02", "quadrupole_coupling_eQVzz/h_MHz": {"HSE06": 127, "DD-PBE0": 127, "r²SCAN": 121, "PBEsol": 117, "PBEsol on the mesh": 118}, "η_in_HSE06": 0.94, "notes_on_the_results": {"caution": ["Between the one k-point and the mesh, PBEsol differs by over a third in this shell's largest hyperfine coupling, so every method is rough there."]}}, {"nucleus": "¹¹⁵In", "count": 1, "place_Å": "2.93 -0.83 2.12", "from_the_nearest_atom_with_the_most_spin_Å": 3.41, "neighbours": "6 O at 2.11 to 2.21 Å", "spin_on_each_atom": {"HSE06": 0.006, "DD-PBE0": 0.006, "r²SCAN": 0.007, "PBEsol": 0.01, "PBEsol on the mesh": 0.01}, "spin_in_its_sphere_in_HSE06": {"s": 0.005, "p": 0.001}, "isotropic_a_MHz": {"HSE06": 73.0, "DD-PBE0": 74.3, "r²SCAN": 96.2, "PBEsol": 133, "PBEsol on the mesh": 133}, "axial_b_MHz": {"HSE06": 0.94, "DD-PBE0": 0.94, "r²SCAN": 0.85, "PBEsol": 0.84, "PBEsol on the mesh": 0.88}, "principal_values_in_HSE06_MHz": [74.9, 72.2, 72.0], "axis_of_b_in_HSE06": "0.74 0.02 0.67", "quadrupole_coupling_eQVzz/h_MHz": {"HSE06": 189, "DD-PBE0": 188, "r²SCAN": 178, "PBEsol": 181, "PBEsol on the mesh": 181}, "η_in_HSE06": 0.69}, {"nucleus": "¹⁷O", "count": 1, "place_Å": "-0.63 -0.17 -1.80", "from_the_nearest_atom_with_the_most_spin_Å": 1.96, "neighbours": "1 Mo at 1.96 Å and 2 In at 2.10 to 2.17 Å", "spin_on_each_atom": {"HSE06": 0.041, "DD-PBE0": 0.042, "r²SCAN": 0.042, "PBEsol": 0.039, "PBEsol on the mesh": 0.036}, "spin_in_its_sphere_in_HSE06": {"p": 0.007}, "isotropic_a_MHz": {"HSE06": -0.71, "DD-PBE0": -0.78, "r²SCAN": -3.22, "PBEsol": -1.85, "PBEsol on the mesh": -2.84}, "core's_part_of_a_in_HSE06_MHz": 0.77, "axial_b_MHz": {"HSE06": -2.81, "DD-PBE0": -2.8, "r²SCAN": -2.75, "PBEsol": -2.56, "PBEsol on the mesh": -2.04}, "principal_values_in_HSE06_MHz": [-6.33, 2.69, 1.5], "axis_of_b_in_HSE06": "0.77 0.17 -0.62", "quadrupole_coupling_eQVzz/h_MHz": {"HSE06": 3.91, "DD-PBE0": 3.89, "r²SCAN": 3.77, "PBEsol": 3.59, "PBEsol on the mesh": 3.51}, "η_in_HSE06": 0.53}], "agreement_between_methods": {"about": "Each is against HSE06. The overlap is 1 − Σ|s − s′|/Σ(|s| + |s′|) over all atoms, and is 1 where their spins are the same. The counts and the mean are over the shells above that have a principal value of 5 MHz or more in HSE06, and the mean is of the changes' sizes, in the principal value whose axis lies nearest to that of HSE06's largest. DD-PBE0 has nearly HSE06's share of exact exchange in this host, so their agreement is little test.", "DD-PBE0": {"overlap_of_the_atoms'_spins": 1.0, "shells_with_the_same_sign_of_a": "8 of 8", "same_strongest_shell": true, "mean_change_in_the_largest_principal_value_percent": 2}, "r²SCAN": {"overlap_of_the_atoms'_spins": 0.98, "shells_with_the_same_sign_of_a": "8 of 8", "same_strongest_shell": true, "mean_change_in_the_largest_principal_value_percent": 26}, "PBEsol": {"overlap_of_the_atoms'_spins": 0.84, "shells_with_the_same_sign_of_a": "8 of 8", "same_strongest_shell": false, "mean_change_in_the_largest_principal_value_percent": 45}}, "host_crystal": {"space_group": "Ia-3", "primitive_cell_Å": ["5.0785 5.0785 5.0785", "5.0785 -5.0785 -5.0785", "-5.0785 5.0785 -5.0785"], "supercell_matrix": [[-1, 1, 0], [-1, -1, -2], [-1, -2, -1]], "nearest_image_Å": 14.4}, "run_times": ["a rough start in PBEsol or PBEsol+U, an HSE06 relaxation, and the couplings in HSE06 and then in the three other methods, and in PBEsol on a mesh, in VASP (161 atoms): 38,070 s on 32 vCPUs (Intel Xeon)."]}